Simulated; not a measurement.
{"formula": "TaNb2Te2Se4", "space_group": "P3m1", "property": "orbital make-up of the electronic states", "method": {"name": "r²SCAN+rVV10, with Löwdin's projections of the states", "program": "our DFT code", "known_error": "In our tests on 61 crystals, our DFT code and VASP agreed within 0.05 eV on a centre and 1 point on a share nine times in ten, but another choice of orbitals often changes a share by 10 to 60% of itself, and typically moves a centre by 0.1 eV, or by 0.3 for an early metal's d and 0.7 for a metal's p."}, "notes": ["Our DFT code projects the states on free atoms' orbitals, made orthogonal by Löwdin's method, and our own script averages over energy, so counts and shares are approximate.", "A shell's centre is the mean energy of the middle 80% of its filled states, over all its element's atoms, and its marks are the means around their 10% and 90% points. Its count includes its share of the bonds, so a formally empty shell has one too.", "Energies are from the Fermi level, and states are counted down to −17 eV. A shell may have gaps between its marks, so its centre is a mean and needn't be a level. Weight in a distant band can pull a mark far out, and the centre too.", "Densities of states are of both spins, and are converged to about 5%, except beside narrow peaks and in dips. Those at the Fermi level are averaged over about 0.1 eV, so beside a steep edge they take in its tail.", "The rest of the states lies in shells that aren't named, such as most elements' outer s, or in no orbital, as between the atoms. Most metals' empty p shells aren't projected on, so their neighbours' counts and shares take in part of that weight.", "These states are calculated without spin–orbit coupling, which would split Se 4p, Ta 5d and Te 5p.", "The remaining notes are on the crystal's structure and ground state.", "r²SCAN+rVV10 can give a metal moments that are too large, or that the real one lacks, and can choose the wrong order."], "caution": "The crystal's structure or ground state is in some doubt; see the notes after the results.", "values": {"filled_shells": {"Ta 5d": {"electrons_per_atom": 4.1, "centre_eV": -2.33, "lower_mark_eV": null, "upper_mark_eV": -0.3}, "Nb 4d": {"electrons_per_atom": 4.0, "centre_eV": null, "lower_mark_eV": null, "upper_mark_eV": -0.7}, "Te 5s": {"electrons_per_atom": 1.8, "centre_eV": -11.07, "lower_mark_eV": -12.3, "upper_mark_eV": -6.4}, "Te 5p": {"electrons_per_atom": 4.1, "centre_eV": -2.82, "lower_mark_eV": -5.1, "upper_mark_eV": -0.7}, "Se 4p": {"electrons_per_atom": 4.3, "centre_eV": -3.05, "lower_mark_eV": -4.9, "upper_mark_eV": -1.3}}, "states_at_the_fermi_level_per_eV_per_atom": 0.43, "mean_states_per_eV_per_atom_in_ranges_from_the_fermi_level": {"−1.5 to 0 eV": 0.61, "−0.3 to 0 eV": 0.44, "0 to 0.3 eV": 0.56, "0 to 1.5 eV": 0.24}, "shares_at_the_fermi_level_percent": {"Nb 4d": 50, "Ta 5d": 21, "Te 5p": 12, "Se 4p": 11, "the rest": 6}, "states_at_the_fermi_level_per_eV_per_atom_of_its_element": {"Ta 5d": 0.82, "Nb 4d": 0.95, "Te 5s": 0.007, "Te 5p": 0.22, "Se 4p": 0.11}}, "structure": {"cell": {"a": 3.537, "c": 20.641}, "sites": [["Ta", "1a", 0, 0, 0], ["Nb", "1a", 0, 0, 0.3591], ["Nb", "1b", "1/3", "2/3", 0.6707], ["Te", "1b", "1/3", "2/3", 0.091], ["Te", "1b", "1/3", "2/3", 0.9092], ["Se", "1a", 0, 0, 0.591], ["Se", "1a", 0, 0, 0.7507], ["Se", "1b", "1/3", "2/3", 0.2791], ["Se", "1b", "1/3", "2/3", 0.4388]], "relaxed_in": "r²SCAN+rVV10", "starting_structure": "a calculated one from the Alexandria database"}, "ground_state": {"method": "r²SCAN+rVV10", "program": "our DFT code", "energy_above_hull_meV_per_atom": 61, "magnetic_order": "antiferromagnetic", "kind_of_order_is_decided_in_this_method": false}, "notes_on_the_results": {"notes": ["Part of Nb 4d lies far down, among the s bands, which pull its lower mark down to −8.0 eV, and can pull its centre too, which comes out at −2.92 eV, so neither is given as a value.", "Part of Ta 5d lies far down, among the s bands, which pull its lower mark down to −7.2 eV, so that isn't given as a value.", "Within 1.5 eV of the Fermi level the density of states, per eV and atom and averaged over about 0.1 eV, is highest (1.05) at the lower end of that range. Within 1.5 eV of the Fermi level it is lowest (0.072) at +1.25 eV.", "The remaining notes are on the crystal's structure and ground state.", "The magnetic order is undecided, since the lowest states are too close to rank with confidence.", "Spin–orbit coupling takes the ground state's density of states at the Fermi level from 0.43 to 0.55 per eV per atom."]}, "run_times": {"this_property": ["Our DFT code, r²SCAN+rVV10 single point with density of states (18 atoms, 432 k-points, 1,323-point k-mesh for the density of states, spin-polarised): 5.0 min on 16 vCPUs (AMD EPYC)."]}}